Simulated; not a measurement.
{"formula": "Ba6SbP3", "space_group": "P2_1/m", "property": "relaxed structure and formation energy", "method": {"name": "r²SCAN+rVV10", "program": "dft", "known_error": "On compounds with a large volume per atom in our tests, it missed measured formation enthalpies by 0.06 eV per atom and volumes by 1.7% on average. Its competing phases and elements may have used one too. Put on one zero, their energies agreed within 0.13 meV per atom in nine of ten, but about one magnetic run in fifty ended in another state."}, "notes": ["A learned potential took the relaxation's first steps, and DFT finished it. No distortion of lower symmetry was looked for, except any that an order of spins or orbitals brings, so the crystal may be unstable against one.", "The values with spin–orbit coupling rest on a further run, with no atom moved. All the others leave it out.", "The hull is built from a list of measured and predicted phases of these elements, in the same method. Most of those were relaxed by a learned potential and then loosely by DFT, which in a few left the potential's cell as it was.", "A label such as Ba1 counts that element's sites, in the structure's order.", "The formation energy is relative to bcc Ba, rhombohedral Sb and black P (measured enthalpies usually start from red P or else from white P, which lies higher).", "Our list of phases has no other structure of this formula, so none was compared.", "Without spin–orbit coupling, a narrow gap in r²SCAN+rVV10 of a compound of Sb, Te, Hg or Tl can be too wide as well as too narrow."], "structure": {"cell": {"a": 12.9, "b": 4.836, "c": 13.345, "beta": 107.23}, "sites": [["Ba", "2e", 0.0307, 0.25, 0.398], ["Ba", "2e", 0.103, 0.25, 0.9432], ["Ba", "2e", 0.3789, 0.25, 0.5447], ["Ba", "2e", 0.58, 0.25, 0.9104], ["Ba", "2e", 0.6998, 0.25, 0.242], ["Ba", "2e", 0.7778, 0.25, 0.7271], ["Sb", "2e", 0.4408, 0.25, 0.3008], ["P", "2e", 0.0466, 0.25, 0.1693], ["P", "2e", 0.3376, 0.25, 0.912], ["P", "2e", 0.816, 0.25, 0.4945]], "relaxed_in": "r²SCAN+rVV10", "before_relaxation": {"source": "a calculated one from the Alexandria database", "space_group": "P2_1/m", "cell": {"a": 13.095, "b": 4.871, "c": 13.479, "beta": 107.5}, "sites": [["Ba", "2e", 0.0327, 0.25, 0.3973], ["Ba", "2e", 0.1021, 0.25, 0.9415], ["Ba", "2e", 0.3794, 0.25, 0.5436], ["Ba", "2e", 0.5784, 0.25, 0.9112], ["Ba", "2e", 0.6983, 0.25, 0.2424], ["Ba", "2e", 0.7778, 0.25, 0.7273], ["Sb", "2e", 0.4415, 0.25, 0.3008], ["P", "2e", 0.0488, 0.25, 0.1686], ["P", "2e", 0.337, 0.25, 0.9118], ["P", "2e", 0.8162, 0.25, 0.4948]]}}, "values": {"formation_energy_eV_per_atom": -1.252, "energy_above_hull_meV_per_atom": 17, "cohesive_energy_eV_per_atom": 3.93, "band_gap_eV": 0.78, "gap_is_direct": true, "least_direct_gap_eV": 0.78, "density_g_per_cm3": 4.34, "volume_Å3_per_atom": 39.76, "magnetic_order": "none", "formation_energy_with_spin_orbit_eV_per_atom": -1.254, "band_gap_with_spin_orbit_eV": 0.75, "least_direct_gap_with_spin_orbit_eV": 0.75, "dimensions_of_bonding": 3, "is_polar": false, "nearest_neighbours_Å": {"Ba–P": 3.12, "Ba–Sb": 3.56}, "neighbours": {"Ba1 and Ba2": "4 P at 3.12 to 3.38 Å [BaP₄, with angles of 99 to 132°]", "Ba3": "2 P at 3.41 Å and 3 Sb (2 at 3.56 and 1 at 3.57 Å)", "Ba4": "3 P (1 at 3.13 and 2 at 3.33 Å) and 2 Sb at 3.66 Å [BaP₃, with angles of 93 and 96°]", "Ba5": "3 P (2 at 3.12 and 1 at 3.26 Å) and 1 Sb at 3.65 Å [BaP₃Sb, with angles of 87, 100, 102 and 128°]", "Ba6": "3 P (1 at 3.28 and 2 at 3.32 Å) and 2 Sb at 3.65 Å [BaP₃, with angles of 93 and 97°]", "Sb": "8 Ba at 3.56 to 3.66 Å", "P1": "6 Ba at 3.12 to 3.32 Å [PBa₆ octahedron, angles 80 to 105°]", "P2": "6 Ba at 3.12 to 3.33 Å [PBa₆ octahedron, angles 82 to 102°]", "P3": "7 Ba at 3.18 to 3.41 Å"}, "shortest_distances_of_other_pairs_Å": {"Ba–Ba": 3.89}, "lowest_mixture_of_other_formulas": [{"formula": "Ba3P2", "space_group": "I-42d", "share_of_atoms": 0.75, "formation_energy_eV_per_atom": -1.259, "structure_is_from": "the Materials Project"}, {"formula": "Ba3Sb2", "space_group": "Pnma", "share_of_atoms": 0.25, "formation_energy_eV_per_atom": -1.299, "structure_is_from": "our own calculations"}], "energy_above_that_mixture_meV_per_atom": 17}, "notes_on_the_results": {"notes": ["Through its 2 to 4 P, each Ba shares edges with 1 to 5 Ba, and corners with 9 to 14 Ba (Ba–P–Ba 75 to 174°). That count leaves out Sb.", "The relaxed crystal is itself among the listed phases, one from Alexandria.", "No moments survive from a start with parallel spins.", "The band gap is direct, at Γ."]}, "run_times": {"relaxation_and_ground_state": ["The learned potential PET-MAD, first guess at the structure, which DFT may not use (20 atoms): 12 s on 4 vCPUs (AMD EPYC).", "r²SCAN+rVV10 single point, 2 runs (20 atoms): 11 s (18 k-points) and 68 s (16 k-points, spin-polarised) on 4 vCPUs.", "r²SCAN+rVV10 relaxation (20 atoms, 24 k-points, 6 steps): 18 s on 16 vCPUs (AMD EPYC).", "r²SCAN+rVV10 relaxation (20 atoms, 48 k-points, 2 steps): 4 s on one H100 GPU.", "r²SCAN+rVV10 single point with band energies (20 atoms, 36 k-points, bands at 71 k-points): 17 s on 16 vCPUs (AMD EPYC).", "r²SCAN+rVV10 single point with band energies (20 atoms, 36 k-points, bands at 5 k-points): 25 s on 4 vCPUs (Intel Xeon 6975P-C).", "r²SCAN+rVV10+SOC single point with band energies (20 atoms, 18 k-points, bands at 13 k-points): 24 s on 16 vCPUs (AMD EPYC).", "Together these used 23 vCPU-minutes and 4 s of an H100."]}}